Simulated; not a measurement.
{"formula": "C8H4FNO2", "space_group": "P2_1/c", "property": "band gap", "method": {"name": "HSE06, without phonons or spin–orbit coupling, but for the values that name the coupling", "program": "dft", "known_error": ""}, "notes": ["Coordinates of k are in the reciprocal axes of the conventional cell."], "values": {"band_gap_eV": 2.8, "gap_type": "indirect", "valence_top_at": "zone-boundary point k = (0.5, 0.5, 0)", "conduction_bottom_at": "Γ", "least_direct_gap_eV": 2.85, "least_direct_gap_at": "zone-boundary point k = (0.5, 0.5, 0)", "band_gap_with_spin_orbit_eV": 2.8}, "structure": {"cell": {"a": 3.664, "b": 12.018, "c": 14.712, "beta": 89.02}, "sites": [["C", "4e", 0.009, 0.2164, 0.0677], ["C", "4e", 0.0173, 0.6782, 0.8915], ["C", "4e", 0.1185, 0.1622, 0.6941], ["C", "4e", 0.1679, 0.7252, 0.52], ["C", "4e", 0.1619, 0.1267, 0.1133], ["C", "4e", 0.2767, 0.2502, 0.7401], ["C", "4e", 0.2952, 0.1447, 0.2], ["C", "4e", 0.307, 0.6518, 0.0242], ["H", "4e", 0.1745, 0.0449, 0.0822], ["H", "4e", 0.2783, 0.5233, 0.928], ["H", "4e", 0.3859, 0.2357, 0.807], ["H", "4e", 0.4188, 0.0775, 0.2373], ["O", "4e", 0.2168, 0.6578, 0.5797], ["O", "4e", 0.4913, 0.6114, 0.0843], ["N", "4e", 0.1926, 0.6013, 0.9473], ["F", "4e", 0.0978, 0.0608, 0.7322]], "relaxed_in": "r²SCAN+rVV10", "starting_structure": "a measured one from the Crystallography Open Database"}, "ground_state": {"method": "r²SCAN+rVV10", "program": "dft", "energy_above_hull_meV_per_atom": 299, "band_gap_eV": 1.99, "magnetic_order": "none"}, "notes_on_the_results": {"notes": ["Spin–orbit coupling doesn't change the gap in r²SCAN on this structure, and so is taken not to change HSE06's.", "The remaining notes are on the crystal's structure and ground state.", "Its volume ends 5% smaller than in the measured structure from which it began. The calculation leaves out thermal and zero-point expansion."]}, "run_times": {"this_property": ["HSE06 single point with band energies (64 atoms, 24 k-points, bands at 5 k-points): 65 s on 32 vCPUs (Intel Xeon).", "r²SCAN single point, 2 runs (64 atoms): 6 s (20 k-points) and 16 s (64 k-points) on 16 vCPUs.", "r²SCAN single point with band energies, 2 runs (64 atoms, 20 k-points): 17 s (bands at 68 k-points) and 34 s (bands at 28 k-points) on 16 vCPUs.", "r²SCAN+SOC single point with band energies (64 atoms, 20 k-points, with a search for the band edges over many further k-points): 22 s on 16 vCPUs (AMD EPYC).", "Together these used 60 vCPU-minutes.", "Of these, the runs added for a study of the band edges with spin–orbit coupling (methods run: r²SCAN, r²SCAN+SOC) used 25 vCPU-minutes.", "A calculation may also rest on runs that weren't added for it."]}}